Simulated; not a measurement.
{"formula": "La2PbSe", "space_group": "I4_1/amd", "property": "electric field gradients and quadrupole couplings", "method": {"name": "r²SCAN+rVV10", "program": "dft", "known_error": "In our tests on 74 crystals, 83 quadrupole couplings of various elements lay typically 10% from the measured ones, and within 25% four times in five, though small ones can be far off."}, "notes": ["The gradients are for atoms at rest. Vzz is the tensor's principal value of largest size. A coupling is the size of eQVzz/h, for the isotope's tabulated quadrupole moment Q (Stone, IAEA, INDC(NDS)-0833, 2021).", "Spin–orbit coupling is left out, which can move the gradients at and beside Pb. In our tests it moved some heavy elements' by next to nothing, and Bi's in Bi₂Se₃ by over half.", "We haven't compared a gradient at Pb with measurement, so the known error doesn't cover it."], "caution": "Some of these results are doubtful; see the notes after them.", "values": {"sites": {"La": {"Vzz_1e21_V_per_m2": 7.68, "asymmetry": 0.62, "Vzz_axis": "at right angles to c (towards a neighbouring Se)", "isotope": "139La", "quadrupole_coupling_size_MHz": 38.3, "highest_NQR_line_MHz": 7.87}, "Pb": {"Vzz_1e21_V_per_m2": -4.71, "asymmetry": 0.0}, "Se": {"Vzz_1e21_V_per_m2": -0.45, "asymmetry": 0.0}}}, "structure": {"origin_choice": 2, "cell": {"a": 6.372, "c": 12.726}, "sites": [["La", "8e", 0, 0.25, 0.1303], ["Pb", "4a", 0, 0.75, 0.125], ["Se", "4b", 0, 0.25, 0.375]], "relaxed_in": "r²SCAN+rVV10", "starting_structure": "a calculated one from the Alexandria database"}, "ground_state": {"method": "r²SCAN+rVV10", "program": "dft", "energy_above_hull_meV_per_atom": 2, "magnetic_order": "none"}, "notes_on_the_results": {"notes": ["At Pb and Se, a coarser mesh of k-points may change the gradient by up to a quarter, or by 0.04 × 10²¹ V/m² where it is small."]}, "run_times": {"this_property": ["r²SCAN+rVV10 single point with electric field gradients, 2 runs (8 atoms): 17 s (800 k-points) and 20 s (1,600 k-points) on 16 vCPUs (Intel Xeon)."]}}